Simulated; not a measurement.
{"material": "amorphous SiO₂/largely crystalline HfO₂ with an oxide layer of 75% Ti and 25% Ga", "family": "dipole layers between amorphous silica and largely crystalline hafnia", "design": {"dopant": "Ga", "codopant": "Ti", "share": 75}, "added_cations_1e14_per_cm2": {"Ga": 1.81, "Ti": 5.44}, "method": "Learned potentials made this structure. NEP89 quenched the two films, and PET-MAD relaxed them, and then, with every mass set to 25 u, melted the middle of the stack at 5000 K, held it at 3200 K for 4.5 ps, cooled it to 1400 K in 9 ps and then to 100 K, and relaxed it. r²SCAN at 500 eV (PAW, Γ point, dipole correction) then relaxed it for up to 12 steps, towards 0.12 eV/Å. Atoms tagged 0 stayed where the potentials put them, and those tagged 2 moved as one body. The undoped stacks' and crystalline oxides' values were calculated beforehand in the DFT code, with the same PAW files. A threshold shift is the vacuum step of a blank, which is the same stack with a layer of HfO₂, less this stack's.", "check_against_measurements": "This method missed its check: for six elements, differences between mean shifts were 0.32 V off, where 0.25 was allowed and predicting no change gives 0.44. That supports a large change's direction, and not its size. The other quantities are unchecked. No measured shift was compared for Ga. Measured with Ti alone, in other stacks: about +0.25 V for 1 nm of its oxide (Maeng et al., Applied Physics Letters 96, 082905, 2010).", "limits": "There is no silicon channel, gate metal or fixed charge, and the layer was put at the interface by hand. The potentials have no explicit long-range electrostatics. PET-MAD's energies favour large dipoles more than r²SCAN's do, so it probably exaggerates differences between layers. The slab's free faces can set its gap. The melt's height is fixed by an assumed volume for each oxide, which the added thickness mostly repeats.", "note": "This is one small glass. Its step scatters from glass to glass by 0.6 to 1.2 V, depending on the layer, so only the mean of many is a prediction. A state's shares are as the DFT code divides it among the atoms, and another division would give other shares.", "zero_of_the_shifts": "The blank only adds HfO₂ to HfO₂, which should shift nothing, yet its vacuum step lies 0.26 ± 0.05 V from that of the stack with no layer, for an unknown cause. So the zero of these shifts is unsure by about that much, and those from the blank were mostly more negative than the measured ones.", "threshold_shift_of_all_cells_V": {"mean": 0.003, "standard_error": 0.065, "cells": 126, "mean_from_the_stack_with_no_layer": 0.259}, "r2SCAN": {"vacuum_step_hafnia_less_silica_eV": -0.447, "slab_gap_eV": 3.064, "highest_filled_state_shares": {"Si": 0.0, "O": 0.95, "Hf": 0.05, "Ti": 0.0, "Ga": 0.0}, "lowest_empty_state_shares": {"Si": 0.0, "O": 0.21, "Hf": 0.02, "Ti": 0.76, "Ga": 0.0}, "threshold_shift_V": -0.404, "largest_force_left_eV_per_angstrom": 0.082, "dopants": {"Ga": {"effective_coordination_number": 3.99, "oxygen_bond_angstrom": 1.857, "share_of_its_oxygens_on_Si": 0.38, "share_of_its_oxygens_on_Hf": 0.62}, "Ti": {"effective_coordination_number": 4.35, "oxygen_bond_angstrom": 1.877, "share_of_its_oxygens_on_Si": 0.25, "share_of_its_oxygens_on_Hf": 0.6}}, "Si_O_Si_bridges": 41, "oxygens_on_one_Si": 13, "O_O_bonds": 0}, "structure_from_the_learned_potentials": {"cell_angstrom": [10.5, 10.5, 29.0], "elements": "Si O Si O O O O O O Si O O O O Si Si O Si O Si O O O O Si O Si Si O O Si O O Si Si Si O O O Si O Si O O O Si Si Si Si O O O O O O O O O O O Si Si O O Si O O Si O O O O O O O Hf Hf O O Hf O O O Hf O O Hf O Hf O O Hf O Hf O O Hf Hf O O Hf O O Hf O O O O Hf Hf Hf O O O O O Hf O Hf O O O O O O O O Hf Hf O O O Hf Hf Hf O O O O O O Hf Hf O O O Ti Ti Ga Ga O O O O O O O O O O O Ti O O Ti Ti Ti", "tags": "00010100001101010001111001111001111101100101001000011001000111011110001111212111112121212121211111221211212122221112212222211211122122121222122211111111111111111111111", "positions_angstrom": [[9.522, 5.212, 6.599], [1.116, 10.161, 7.81], [8.882, 2.516, 6.592], [0.332, 2.175, 14.635], [2.77, 6.05, 5.767], [7.756, 3.169, 12.764], [8.828, 3.955, 5.815], [6.67, 3.954, 9.165], [2.35, 8.626, 5.885], [1.227, 9.735, 6.22], [9.153, 10.089, 14.243], [6.543, 8.865, 11.528], [7.623, 1.512, 6.325], [4.416, 8.262, 10.274], [9.323, 7.994, 6.539], [3.328, 4.471, 9.34], [2.025, 3.406, 5.504], [4.542, 7.228, 9.05], [2.175, 1.933, 7.555], [1.38, 2.335, 13.423], [8.506, 1.315, 10.769], [0.154, 1.362, 9.331], [4.197, 10.379, 11.808], [5.944, 7.46, 8.231], [6.15, 8.318, 6.851], [4.482, 8.11, 12.999], [10.055, 8.755, 14.427], [9.708, 8.01, 9.634], [2.6, 0.641, 9.966], [8.635, 5.38, 7.967], [1.447, 2.0, 6.098], [7.164, 0.691, 13.038], [6.084, 2.104, 11.052], [7.78, 0.378, 14.529], [7.483, 7.556, 11.617], [2.606, 0.061, 11.502], [1.71, 0.561, 5.377], [4.208, 3.153, 9.661], [1.935, 6.463, 12.307], [3.375, 7.465, 6.335], [9.518, 6.581, 5.757], [7.43, 1.829, 11.913], [7.717, 8.217, 6.431], [4.284, 5.753, 9.682], [3.365, 7.484, 7.96], [2.111, 4.739, 6.48], [1.083, 7.76, 11.868], [8.258, 4.146, 8.942], [6.875, 0.624, 7.492], [3.033, 4.495, 7.776], [9.944, 7.774, 8.045], [3.709, 5.795, 14.37], [7.43, 6.554, 12.757], [5.924, 9.937, 6.944], [8.842, 2.826, 8.19], [9.742, 9.569, 10.057], [4.935, 7.755, 5.88], [0.576, 4.932, 6.979], [10.242, 9.147, 5.851], [0.388, 7.291, 10.463], [9.212, 0.509, 9.543], [5.734, 2.672, 9.595], [5.98, 1.523, 8.484], [8.3, 7.42, 10.241], [4.904, 8.914, 11.682], [9.17, 4.264, 10.289], [9.102, 7.676, 15.128], [1.67, 0.915, 8.707], [10.326, 1.927, 6.22], [8.086, 10.448, 8.337], [1.929, 4.408, 10.109], [1.958, 9.09, 11.571], [10.109, 0.884, 17.668], [3.653, 3.764, 19.243], [1.464, 4.598, 23.618], [3.259, 1.812, 19.292], [8.469, 6.043, 22.088], [7.01, 0.664, 18.007], [0.846, 9.16, 15.287], [10.053, 7.226, 19.344], [0.766, 4.053, 19.77], [1.478, 1.102, 19.968], [6.712, 2.208, 21.612], [10.319, 2.312, 19.404], [1.457, 2.155, 23.556], [6.536, 6.09, 17.961], [3.212, 3.451, 23.195], [1.523, 6.58, 19.817], [6.714, 3.458, 23.199], [3.489, 6.127, 18.034], [4.967, 9.849, 23.615], [5.615, 9.964, 17.121], [10.211, 7.45, 21.597], [3.331, 7.649, 19.35], [8.435, 8.597, 19.874], [7.356, 8.605, 17.542], [8.771, 9.941, 18.409], [7.697, 6.942, 16.214], [6.717, 10.178, 21.802], [8.47, 9.855, 23.613], [6.839, 2.018, 19.484], [3.217, 4.922, 21.803], [5.014, 6.304, 20.009], [6.742, 7.524, 19.434], [10.213, 10.177, 21.791], [6.292, 3.63, 18.391], [3.212, 2.2, 21.607], [9.723, 3.36, 17.369], [4.967, 0.792, 22.093], [10.217, 8.704, 23.181], [1.464, 0.789, 22.08], [10.206, 2.204, 21.601], [2.123, 0.911, 16.045], [4.314, 1.203, 17.501], [8.358, 6.016, 19.942], [8.465, 2.162, 23.564], [4.967, 6.04, 22.092], [8.156, 1.788, 15.283], [3.218, 8.703, 23.185], [6.727, 7.456, 21.606], [3.22, 7.449, 21.602], [3.219, 10.174, 21.794], [4.961, 4.601, 23.623], [10.449, 8.172, 12.946], [9.132, 6.399, 17.659], [1.466, 7.407, 23.551], [5.022, 1.136, 20.008], [3.684, 2.367, 15.871], [8.213, 4.645, 18.153], [8.476, 7.412, 23.563], [6.716, 4.928, 21.809], [2.735, 7.56, 15.847], [8.465, 0.796, 22.086], [1.466, 6.035, 22.084], [7.221, 3.377, 14.686], [4.96, 2.158, 23.569], [8.639, 0.858, 19.943], [4.972, 7.408, 23.561], [8.466, 4.606, 23.62], [10.216, 4.922, 21.799], [5.129, 8.709, 18.856], [6.722, 8.705, 23.191], [10.212, 3.452, 23.191], [1.468, 9.849, 23.606], [8.492, 3.3, 19.634], [1.655, 2.67, 17.871], [1.971, 4.595, 18.608], [2.298, 9.525, 16.366], [4.988, 5.007, 18.543], [0.343, 3.929, 10.735], [5.83, 7.332, 15.532], [10.36, 8.768, 18.228], [6.701, 10.123, 15.438], [1.783, 1.04, 12.505], [3.381, 4.157, 16.581], [1.248, 5.273, 14.737], [5.437, 2.711, 15.039], [1.108, 5.514, 17.315], [0.871, 3.563, 12.432], [2.761, 3.02, 13.996], [2.584, 9.07, 18.133], [0.333, 2.092, 16.525], [7.706, 4.862, 15.945], [4.102, 9.522, 15.707], [2.448, 5.772, 16.122], [4.314, 7.688, 14.756], [2.337, 5.052, 13.421]]}, "structure_after_r2SCAN": {"cell_angstrom": [10.5, 10.5, 29.0], "elements": "Si O Si O O O O O O Si O O O O Si Si O Si O Si O O O O Si O Si Si O O Si O O Si Si Si O O O Si O Si O O O Si Si Si Si O O O O O O O O O O O Si Si O O Si O O Si O O O O O O O Hf Hf O O Hf O O O Hf O O Hf O Hf O O Hf O Hf O O Hf Hf O O Hf O O Hf O O O O Hf Hf Hf O O O O O Hf O Hf O O O O O O O O Hf Hf O O O Hf Hf Hf O O O O O O Hf Hf O O O Ti Ti Ga Ga O O O O O O O O O O O Ti O O Ti Ti Ti", "tags": "00010100001101010001111001111001111101100101001000011001000111011110001111212111112121212121211111221211212122221112212222211211122122121222122211111111111111111111111", "positions_angstrom": [[9.522, 5.212, 6.599], [1.116, 10.161, 7.81], [8.882, 2.516, 6.592], [0.457, 1.97, 14.492], [2.77, 6.05, 5.767], [7.89, 3.068, 12.673], [8.828, 3.955, 5.815], [6.67, 3.954, 9.165], [2.35, 8.626, 5.885], [1.227, 9.735, 6.22], [9.243, 9.877, 13.963], [6.646, 8.792, 11.503], [7.623, 1.512, 6.325], [4.49, 8.281, 10.242], [9.323, 7.994, 6.539], [3.325, 4.47, 9.337], [2.025, 3.406, 5.504], [4.542, 7.228, 9.05], [2.175, 1.933, 7.555], [1.501, 2.2, 13.298], [8.517, 1.264, 10.706], [0.17, 1.348, 9.338], [4.301, 10.335, 11.782], [5.944, 7.46, 8.231], [6.15, 8.318, 6.851], [4.585, 8.002, 12.923], [10.197, 8.594, 14.26], [9.792, 7.966, 9.638], [2.67, 0.576, 9.894], [8.635, 5.38, 7.967], [1.447, 2.0, 6.098], [7.194, 0.605, 12.949], [6.099, 2.086, 11.036], [7.893, 0.157, 14.368], [7.56, 7.471, 11.625], [2.717, -0.041, 11.413], [1.71, 0.561, 5.377], [4.212, 3.158, 9.666], [2.112, 6.332, 12.176], [3.375, 7.465, 6.335], [9.518, 6.581, 5.757], [7.46, 1.756, 11.844], [7.717, 8.217, 6.431], [4.267, 5.76, 9.686], [3.365, 7.484, 7.96], [2.111, 4.739, 6.48], [1.263, 7.625, 11.743], [8.258, 4.146, 8.942], [6.875, 0.624, 7.492], [3.033, 4.495, 7.776], [9.944, 7.774, 8.045], [3.877, 5.617, 14.237], [7.48, 6.459, 12.756], [5.924, 9.937, 6.944], [8.842, 2.826, 8.19], [9.783, 9.529, 10.046], [4.935, 7.755, 5.88], [0.576, 4.932, 6.979], [10.242, 9.147, 5.851], [0.538, 7.229, 10.334], [9.238, 0.453, 9.518], [5.737, 2.674, 9.591], [5.98, 1.523, 8.484], [8.426, 7.336, 10.285], [5.008, 8.873, 11.658], [9.177, 4.258, 10.279], [9.265, 7.496, 14.944], [1.67, 0.915, 8.707], [10.326, 1.927, 6.22], [8.086, 10.448, 8.337], [1.911, 4.371, 10.064], [2.117, 8.97, 11.463], [10.391, 0.58, 17.479], [4.005, 3.47, 18.992], [1.801, 4.226, 23.381], [3.572, 1.508, 19.115], [8.806, 5.671, 21.85], [7.294, 0.322, 17.798], [0.952, 9.028, 15.151], [10.393, 6.891, 19.069], [1.232, 3.621, 19.628], [1.802, 0.731, 19.73], [7.049, 1.836, 21.375], [10.645, 1.965, 19.212], [1.794, 1.783, 23.318], [6.828, 5.779, 17.755], [3.55, 3.078, 22.957], [1.86, 6.238, 19.605], [7.051, 3.085, 22.961], [3.821, 5.881, 17.788], [5.304, 9.477, 23.377], [5.84, 9.66, 16.974], [10.548, 7.078, 21.36], [3.651, 7.334, 19.163], [8.788, 8.244, 19.633], [7.624, 8.305, 17.341], [9.076, 9.597, 18.182], [7.904, 6.663, 16.009], [7.054, 9.805, 21.564], [8.807, 9.483, 23.375], [7.168, 1.688, 19.258], [3.554, 4.549, 21.565], [5.336, 5.962, 19.783], [7.07, 7.197, 19.224], [10.55, 9.804, 21.554], [6.623, 3.318, 18.171], [3.549, 1.828, 21.369], [10.083, 3.1, 17.193], [5.304, 0.42, 21.855], [10.554, 8.332, 22.943], [1.802, 0.417, 21.842], [10.543, 1.832, 21.363], [2.34, 0.652, 15.823], [4.574, 0.939, 17.296], [8.707, 5.656, 19.702], [8.802, 1.79, 23.327], [5.304, 5.668, 21.854], [8.307, 1.518, 15.176], [3.555, 8.331, 22.947], [7.064, 7.084, 21.368], [3.558, 7.077, 21.365], [3.556, 9.801, 21.557], [5.298, 4.229, 23.385], [10.614, 8.002, 12.801], [9.373, 6.135, 17.416], [1.803, 7.035, 23.313], [5.344, 0.808, 19.771], [3.852, 2.115, 15.723], [8.525, 4.338, 17.944], [8.814, 7.04, 23.326], [7.053, 4.556, 21.572], [2.84, 7.372, 15.692], [8.802, 0.424, 21.849], [1.803, 5.663, 21.846], [7.389, 3.116, 14.588], [5.297, 1.786, 23.331], [8.954, 0.505, 19.714], [5.309, 7.036, 23.324], [8.803, 4.234, 23.382], [10.553, 4.55, 21.561], [5.446, 8.389, 18.705], [7.059, 8.333, 22.953], [10.549, 3.08, 22.953], [1.805, 9.477, 23.368], [8.825, 2.954, 19.399], [1.996, 2.346, 17.644], [2.31, 4.266, 18.396], [2.445, 9.264, 16.26], [5.304, 4.709, 18.3], [0.339, 3.879, 10.718], [5.967, 7.133, 15.494], [10.703, 8.454, 17.982], [6.845, 9.836, 15.245], [1.853, 0.9, 12.393], [3.531, 3.927, 16.394], [1.408, 5.11, 14.604], [5.586, 2.483, 14.888], [1.345, 5.285, 17.225], [0.957, 3.431, 12.349], [2.89, 2.861, 13.857], [2.901, 8.82, 17.998], [0.616, 1.8, 16.347], [7.96, 4.592, 15.766], [4.26, 9.279, 15.583], [2.64, 5.563, 15.986], [4.478, 7.529, 14.677], [2.507, 4.904, 13.294]]}, "run_times": ["melt and quench of 2 cells with the learned potential PET-MAD, 64 runs (167 atoms): 2,525 to 5,817 s each on 4 vCPUs (AMD EPYC, Intel Xeon).", "r²SCAN relaxation, 128 runs (167 atoms): 104 to 1,191 s each on 16 vCPUs (AMD EPYC, Intel Xeon).", "HSE06 single point, 4 runs (167 atoms): 773 to 1,158 s each on 16 vCPUs (Intel Xeon)."]}